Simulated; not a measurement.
{"formula": "Zn4SeS3", "space_group": "P-43m", "property": "a dopant's or impurity's charge states, levels and formation energy", "of": {"defect": "interstitial Ti"}, "series": ["Guests between the atoms in Zn4SeS3 (P-43m)", "Ti between the atoms in different crystals"], "results": {"r²SCAN": {"method": {"name": "r²SCAN supercell at one k-point, searched from several starting structures in PBEsol, corrected for its size, and set against HSE06's band edges, with the energies of the states that are stable or nearly so from a larger supercell of 96 atoms", "program": "VASP 6.6.1 for the supercells and the alignment of the band edges, and our DFT code for the host's permittivities, gap in HSE06 and competing phases, with our own scripts for the search, the relaxations and the size correction", "known_error": "As it's run here, against 10 measured levels of interstitials (all in Si or Ge), this method was 0.08 eV off on average, or 7% of the gap (18% at worst), where guessing mid-gap is 27% off. Any that it didn't find in the gap (2) count as at its edge. That passed our mark. The tests of the method as it's run here weren't blind: the calculation, and our rules for which values count, were refined after results on those cases had been seen, though nothing was fitted to them. Formation energies were checked only for 8 interstitial 3d metals in Si, and were 0.43 eV (16%) from measured ones on average, and mostly too low.", "formation_energies": "They are VASP's, all lowered by 0.09 eV, which is our DFT code's difference from it on single points at a charge of +2, each with its own elements. That is because VASP's PAW files here are lighter."}, "values": {"host_band_gap_in_HSE06_eV": 3.03, "stable_charges": [4, 3, 2, 1, 0], "further_charges_may_be_stable": true, "transition_levels": [{"charges": "+4/+3", "above_valence_band_eV": 0.3, "below_conduction_band_eV": 2.73}, {"charges": "+3/+2", "above_valence_band_eV": 0.42, "below_conduction_band_eV": 2.61}, {"charges": "+2/+1", "above_valence_band_eV": 1.71, "below_conduction_band_eV": 1.32}, {"charges": "+1/0", "above_valence_band_eV": null, "below_conduction_band_eV": null}], "formation_energy_with_fermi_level_at_valence_band_top_eV": {"+4": -1.14, "+3": -0.84, "+2": -0.41, "+1": 1.3, "0": null, "-2": 11.07}, "formation_energy_with_fermi_level_in_mid_gap_eV": 2.62, "growth_for_these_energies": {"favours_the_defect": "most", "chemical_potentials_from_elements_at_0_K_eV": {"Ti": -1.35}, "in_equilibrium_with": ["the phases into which the crystal would decompose, in its place", "elemental Zn", "solid ZnS from the Materials Project", "solid TiS from the Materials Project"]}, "unpaired_electrons": {"+4": 0, "+3": 1, "+2": 2, "+1": 3}, "capture_of_a_carrier": {"charge_before": 1, "captures": "hole", "zero_phonon_line_eV": 1.71, "relaxation_energy_eV": 0.3, "mean_phonon_energy_meV": 31, "huang_rhys_factor": 9.6, "classical_barrier_to_nonradiative_capture_eV": 1.7, "emission_peak_if_radiative_eV": 1.42, "emission_width_at_300_K_eV": 0.31}}, "bader_charges": {"method": "Bader's partition of r²SCAN's density in our DFT code, on VASP's structures and spins, in units of e. They are usually much smaller than formal charges.", "by_the_cell's_charge": {"+4": {"guest": 1.75, "nearest_neighbours": [{"element": "Se", "count": 1, "mean_charge": -0.79, "in_the_perfect_crystal": -0.84}, {"element": "S", "count": 3, "mean_charge": -0.92, "in_the_perfect_crystal": -0.97}]}, "+3": {"guest": 1.64, "nearest_neighbours": [{"element": "Zn", "count": 4, "mean_charge": 0.91, "in_the_perfect_crystal": 0.93}, {"element": "Se", "count": 2, "mean_charge": -0.85, "in_the_perfect_crystal": -0.84}, {"element": "S", "count": 4, "mean_charge": -0.99, "in_the_perfect_crystal": -0.97}]}, "+2": {"guest": 1.38, "nearest_neighbours": [{"element": "Zn", "count": 4, "mean_charge": 0.89, "in_the_perfect_crystal": 0.93}, {"element": "Se", "count": 2, "mean_charge": -0.88, "in_the_perfect_crystal": -0.84}, {"element": "S", "count": 4, "mean_charge": -1.01, "in_the_perfect_crystal": -0.97}]}, "+1": {"guest": 1.11, "nearest_neighbours": [{"element": "Zn", "count": 4, "mean_charge": 0.85, "in_the_perfect_crystal": 0.93}, {"element": "Se", "count": 2, "mean_charge": -0.89, "in_the_perfect_crystal": -0.84}, {"element": "S", "count": 4, "mean_charge": -1.02, "in_the_perfect_crystal": -0.97}]}}}, "second_code": {"method": "Our DFT code repeated the stable states in r²SCAN as single points on VASP's structures and spins, with its own PAW files and its own energies of the elements. It then searched each for a lower electronic state, with the spin free and the atoms held. The structures, the band edges, any change in a larger supercell and any hydrogen-like estimate are taken from the first calculation, so those aren't checked.", "levels_above_valence_band": {"(+4/+3)": {"VASP_eV": 0.3, "dft_eV": 0.3, "difference_as_percent_of_the_gap": 0.0}, "(+3/+2)": {"VASP_eV": 0.42, "dft_eV": 0.43, "difference_as_percent_of_the_gap": 0.3}, "(+2/+1)": {"VASP_eV": 1.71, "dft_eV": 1.74, "difference_as_percent_of_the_gap": 1.0}}, "formation_energy_from_the_elements_in_mid_gap": {"VASP_eV": 1.36, "dft_eV": 1.27, "difference_as_percent": -6.7}, "search_by_charge": {"+4": "It found no state more than 0.05 eV lower.", "+3": "It found no state more than 0.05 eV lower.", "+2": "It found no state more than 0.05 eV lower.", "+1": "It found no state more than 0.05 eV lower."}}, "g0w0": {"method": "Our DFT code ran G₀W₀ from r²SCAN, without spin–orbit coupling, on the host's own cell, with a k-mesh of 3×3×3, and on the defect's closed shells, with the supercell's 48 sites and one k-point. A closed shell's quasiparticle gives the level with the atoms held, and our own code corrects that for the cell's size, taking its charge as a point. VASP's energy of the relaxation that follows is added where an electron leaves, and subtracted where one arrives. A level that takes several electrons at once is the mean of its steps. These levels weren't converged in the cell's size or checked against measurements, and a d or f level can depend strongly on the functional from which G₀W₀ starts.", "host's_gap_eV": 3.4, "levels": {"(+4/+3)": {"r²SCAN's_level_as_percent_of_HSE06's_gap": 10, "doubt": "Our DFT code warned of this quasiparticle, or it mixes several of r²SCAN's orbitals.", "G₀W₀'s_level_above_its_valence_band_eV": 0.56, "as_percent_of_its_gap": 16, "steps": [{"from_charge": 4, "to_charge": 3, "G₀W₀'s_level_with_the_atoms_held_eV": 0.88, "r²SCAN's_relaxation_energy_eV": 0.53, "change_in_a_larger_supercell_eV": 0.21}]}}}}, "HSE06": {"method": {"name": "HSE06 supercell at one k-point, with the atoms relaxed from where r²SCAN left them after a search in PBEsol, and corrected for its size, with r²SCAN's changes of energy in a larger supercell of 96 atoms", "program": "Our DFT code, after the semilocal runs in VASP 6.6.1, with our own scripts for the search, the relaxations and the size correction", "known_error": "As it's run here, against 9 measured levels of interstitials (all in Si or Ge), this method was 0.13 eV off on average, or 12% of the gap (28% at worst), where guessing mid-gap is 26% off. Any that it didn't find in the gap (2) count as at its edge. That missed our pass mark, since it lacked over a fifth of the levels. It gave no value for 1 more. The tests of the method as it's run here weren't blind: the calculation, and our rules for which values count, were refined after results on those cases had been seen, though nothing was fitted to them."}, "values": {"host_band_gap_eV": 3.03, "stable_charges": [3, 2, 1, 0], "further_charges_may_be_stable": true, "transition_levels": [{"charges": "+3/+2", "above_valence_band_eV": 0.29, "below_conduction_band_eV": 2.74}, {"charges": "+2/+1", "above_valence_band_eV": 1.89, "below_conduction_band_eV": 1.15}, {"charges": "+1/0", "above_valence_band_eV": null, "below_conduction_band_eV": null}], "capture_of_a_carrier": {"charge_before": 1, "captures": "hole", "zero_phonon_line_eV": 1.89, "relaxation_energy_eV": 0.28, "mean_phonon_energy_meV": 32, "huang_rhys_factor": 8.8, "classical_barrier_to_nonradiative_capture_eV": 2.34, "emission_peak_if_radiative_eV": 1.61, "emission_width_at_300_K_eV": 0.3}}}, "DD-RSH-CAM": {"method": {"name": "DD-RSH-CAM supercell at one k-point, with the atoms relaxed from where r²SCAN left them after a search in PBEsol, and corrected for its size, with r²SCAN's changes of energy in a larger supercell of 96 atoms", "program": "Our DFT code, after the semilocal runs in VASP 6.6.1, with our own scripts for the search, the relaxations and the size correction", "known_error": "As it's run here, against 9 measured levels of interstitials (all in Si or Ge), this method was 0.23 eV off on average, or 20% of the gap (54% at worst), and mostly too high, where guessing mid-gap is 26% off. Any that it didn't find in the gap (2) count as at its edge. That missed our pass mark, since it lacked over a fifth of the levels. It gave no value for 1 more. The tests of the method as it's run here weren't blind: the calculation, and our rules for which values count, were refined after results on those cases had been seen, though nothing was fitted to them."}, "values": {"host_band_gap_eV": 3.71, "stable_charges": [3, 2, 1, 0], "further_charges_may_be_stable": true, "transition_levels": [{"charges": "+3/+2", "above_valence_band_eV": 0.56, "below_conduction_band_eV": 3.14}, {"charges": "+2/+1", "above_valence_band_eV": 2.5, "below_conduction_band_eV": 1.21}, {"charges": "+1/0", "above_valence_band_eV": null, "below_conduction_band_eV": null}], "capture_of_a_carrier": {"charge_before": 1, "captures": "hole", "zero_phonon_line_eV": 2.5, "relaxation_energy_eV": 0.3, "mean_phonon_energy_meV": 32, "huang_rhys_factor": 9.2, "classical_barrier_to_nonradiative_capture_eV": 4.09, "emission_peak_if_radiative_eV": 2.2, "emission_width_at_300_K_eV": 0.31}}}}, "agreement": "The functionals r²SCAN, HSE06 and DD-RSH-CAM agree that this defect can turn positive (a donor level), but not on its charges: in r²SCAN it is stable at a charge of +4, +3, +2, +1 and 0; in HSE06 and DD-RSH-CAM at +3, +2, +1 and 0. A level counts here however deep it is, and needn't dope the crystal. Further charges may be stable in each. Of the levels that can be compared, (+2/+1) differs most: r²SCAN, HSE06 and DD-RSH-CAM put it 56%, 62% and 67% of the way up their gaps, and differ by 11% of the gap. Levels that aren't settled in r²SCAN, HSE06 and DD-RSH-CAM are left out of this comparison, and may differ more. These results aren't independent: the hybrids start from r²SCAN's structures and spins, or from each other's, and try no other charge, and r²SCAN takes HSE06's band edges.", "formation_energy_from_the_elements_in_mid_gap": {"about": "The guest comes from its element at 0 K, and any atom that it replaces returns to its own, so no compound limits their chemical potentials. The Fermi level is in the middle of HSE06's gap, and each method has its own lowest charge there. The elements have r²SCAN's structures and magnetic orders in each method, but for weak moments and moves worth under 0.05 eV, and any change that r²SCAN found in a larger supercell is added in each. Unless it's noted otherwise, the r²SCAN and rev-vdW-DF2 values are VASP's, shifted by our DFT code's difference from it on single points in r²SCAN. The HSE06 value comes from the same code and supercells as its levels, with no dispersion forces. The rev-vdW-DF2 value comes from single points in VASP on r²SCAN's structures and spins, at each charge within 0.5 eV of the lowest in r²SCAN. HSE06's and rev-vdW-DF2's formation energies haven't been checked against measurements. HSE06's value rests on elemental Ti, and a hybrid is poorly suited to a metal with partly filled d bands.", "r²SCAN": {"program": "VASP, shifted towards our DFT code", "charge": 2, "energy_eV": 1.27}, "HSE06": {"program": "our DFT code", "charge": 2, "energy_eV": 0.91, "by_charge_with_fermi_level_at_valence_band_top_eV": {"+3": -2.42, "+2": -2.12, "+1": -0.24}}, "rev-vdW-DF2": {"program": "VASP, shifted towards our DFT code", "charge": 2, "energy_eV": 1.63}, "agreement": {"on_the_sign": "they agree", "spread_eV": 0.72, "spread_as_percent_of_the_mean_size": 57}}, "explaining_quantities": {"about": "These are for the first supercell, and the charges that came out stable, except those whose energy is only an estimate. Each functional relaxes from the last one's structure, and stops once it's predicted to gain under 8 meV more (16 in r²SCAN, after its first step), so distances may be a few hundredths of an Å off its own minimum, or still the last one's. One k-point can split bonds that should be equal, by as much as 6% for a soft centre in a narrow gap, and so a splitting of that size doesn't show a real distortion. A guest's move off its site may be false too. Orbitals are Kohn–Sham ones at the supercell's one k-point, which misses the band edges, and count from that functional's own valence-band top with no correction for the cell's charge, so they aren't transition levels. The nearest atoms needn't all be bonded.", "host_band_edges_on_r²SCAN's_structure_with_the_mean_potentials_aligned": {"r²SCAN": {"valence_band_top_eV": 0.0, "conduction_band_bottom_eV": 2.4}, "HSE06": {"valence_band_top_eV": -0.42, "conduction_band_bottom_eV": 2.62}}, "host_static_permittivity_in_r²SCAN_principal_values": [8.8, 8.8, 8.8], "r²SCAN": {"moments_and_shares": "within VASP's atomic spheres", "by_charge": {"+4": {"nearest_atoms_Å": {"S": [2.26, 2.26, 2.26], "Se": [2.37]}, "largest_move_of_a_host_atom_Å": 0.44, "the_cell's_moment_μB": 0, "highest_filled_orbital": {"eV": -0.62, "percent_on_the_guest": 0}, "lowest_empty_orbital": {"eV": 1.22, "percent_on_the_guest": 82}}, "+3": {"nearest_atoms_Å": {"S": [2.61, 2.62, 2.63, 2.66], "Se": [2.63, 2.64], "Zn": [2.71, 2.71, 2.73, 2.74]}, "largest_move_of_a_host_atom_Å": 0.35, "the_cell's_moment_μB": 1, "moment_on_the_guest_μB": 0.89, "highest_filled_orbital": {"eV": 0.09, "percent_on_the_guest": 80}, "lowest_empty_orbital": {"eV": 0.89, "percent_on_the_guest": 82}}, "+2": {"nearest_atoms_Å": {"S": [2.63, 2.65, 2.69, 2.71], "Zn": [2.68, 2.68, 2.69, 2.69], "Se": [2.71, 2.71]}, "largest_move_of_a_host_atom_Å": 0.32, "the_cell's_moment_μB": 2, "moment_on_the_guest_μB": 1.53, "highest_filled_orbital": {"eV": 1.02, "percent_on_the_guest": 80}, "lowest_empty_orbital": {"eV": 1.77, "percent_on_the_guest": 81}}, "+1": {"nearest_atoms_Å": {"Zn": [2.63, 2.63, 2.63, 2.63], "S": [2.7, 2.7, 2.71, 2.71], "Se": [2.77, 2.77]}, "largest_move_of_a_host_atom_Å": 0.25, "the_cell's_moment_μB": 3, "moment_on_the_guest_μB": 1.96, "highest_filled_orbital": {"eV": 1.99, "percent_on_the_guest": 77}, "lowest_empty_orbital": {"eV": 3.49, "percent_on_the_guest": 2}}}}, "HSE06": {"moments_and_shares": "Hirshfeld's and Voronoi's, in our DFT code", "by_charge": {"+3": {"nearest_atoms_Å": {"S": [2.59, 2.6, 2.61, 2.62], "Se": [2.62, 2.63], "Zn": [2.72, 2.73, 2.75, 2.75]}, "largest_move_of_a_host_atom_Å": 0.36, "the_cell's_moment_μB": 1, "moment_on_the_guest_μB": 0.88, "highest_filled_orbital": {"eV": -0.52, "percent_on_the_guest": 32}, "lowest_empty_orbital": {"eV": 1.86, "percent_on_the_guest": 69}}, "+2": {"nearest_atoms_Å": {"S": [2.62, 2.64, 2.64, 2.67], "Zn": [2.68, 2.68, 2.69, 2.73], "Se": [2.68, 2.72]}, "largest_move_of_a_host_atom_Å": 0.34, "the_cell's_moment_μB": 2, "moment_on_the_guest_μB": 1.57, "highest_filled_orbital": {"eV": 0.69, "percent_on_the_guest": 67}, "lowest_empty_orbital": {"eV": 2.99, "percent_on_the_guest": 62}}, "+1": {"nearest_atoms_Å": {"Zn": [2.64, 2.64, 2.64, 2.64], "S": [2.68, 2.68, 2.69, 2.69], "Se": [2.75, 2.75]}, "largest_move_of_a_host_atom_Å": 0.26, "the_cell's_moment_μB": 3, "moment_on_the_guest_μB": 2.05, "highest_filled_orbital": {"eV": 1.99, "percent_on_the_guest": 65}, "lowest_empty_orbital": {"eV": 4.18, "percent_on_the_guest": 1}}}}, "DD-RSH-CAM": {"moments_and_shares": "Hirshfeld's and Voronoi's, in our DFT code", "by_charge": {"+3": {"nearest_atoms_Å": {"S": [2.57, 2.59, 2.59, 2.6], "Se": [2.62, 2.62], "Zn": [2.75, 2.75, 2.77, 2.77]}, "largest_move_of_a_host_atom_Å": 0.38, "the_cell's_moment_μB": 1, "moment_on_the_guest_μB": 0.91, "highest_filled_orbital": {"eV": -0.57, "percent_on_the_guest": 1}, "lowest_empty_orbital": {"eV": 2.78, "percent_on_the_guest": 66}}, "+2": {"nearest_atoms_Å": {"S": [2.62, 2.62, 2.64, 2.65], "Se": [2.69, 2.72], "Zn": [2.69, 2.7, 2.7, 2.75]}, "largest_move_of_a_host_atom_Å": 0.36, "the_cell's_moment_μB": 2, "moment_on_the_guest_μB": 1.62, "highest_filled_orbital": {"eV": 0.32, "percent_on_the_guest": 64}, "lowest_empty_orbital": {"eV": 4.04, "percent_on_the_guest": 54}}, "+1": {"nearest_atoms_Å": {"Zn": [2.64, 2.64, 2.65, 2.65], "S": [2.67, 2.67, 2.67, 2.68], "Se": [2.74, 2.74]}, "largest_move_of_a_host_atom_Å": 0.26, "the_cell's_moment_μB": 3, "moment_on_the_guest_μB": 2.1, "highest_filled_orbital": {"eV": 2.0, "percent_on_the_guest": 66}, "lowest_empty_orbital": {"eV": 4.84, "percent_on_the_guest": 0}}}}}, "structure": {"host": {"relaxed_in": "r²SCAN", "relaxed_by": "our DFT code", "cell": {"a": 5.459}, "sites": [["Zn", "4e", 0.2564, 0.2564, 0.2564], ["Se", "1a", 0, 0, 0], ["S", "3c", 0, 0.5, 0.5]], "starting_structure": "an ordered model of a disordered alloy, made by putting other elements into a structure from the Materials Project or the Crystallography Open Database and relaxing it with the learned potential PET-OMat"}, "defect_in_r²SCAN": {"supercell_vectors_Å": [[-5.459, -5.459, 5.459], [-5.459, 5.459, 5.459], [-5.459, 0.0, -10.918]], "the_16_nearest_atoms_from_the_guest_by_charge_Å": {"+4": [["S", 1.29, 1.32, 1.3], ["S", -1.32, -1.29, 1.31], ["S", -1.3, 1.32, -1.3], ["Se", 1.38, -1.36, -1.37], ["Zn", -0.04, 2.97, 0.03], ["Zn", -2.98, 0.05, 0.02], ["Zn", -0.05, 0.05, 2.98], ["Zn", -0.02, -3.02, 0.02], ["Zn", -0.03, 0.02, -3.03], ["Zn", 3.04, 0.03, 0.05], ["Zn", -2.55, 2.55, 2.53], ["Zn", 2.6, 2.49, -2.58], ["S", 1.4, -4.1, 1.39], ["Se", 1.4, -1.39, 4.1], ["S", -1.39, -4.1, -1.4], ["Se", -4.12, -1.38, -1.43]], "+3": [["S", -0.01, -2.61, 0.0], ["S", -0.04, 0.03, -2.62], ["Se", 2.63, 0.03, 0.02], ["S", 0.03, 0.03, 2.63], ["Se", -2.64, 0.03, -0.01], ["S", -0.01, 2.66, 0.0], ["Zn", 1.48, 1.62, -1.59], ["Zn", -1.49, 1.61, 1.59], ["Zn", -1.53, -1.6, -1.6], ["Zn", 1.52, -1.59, 1.62], ["Zn", 1.31, -1.35, -4.07], ["Zn", -1.32, -1.35, 4.08], ["Zn", 1.3, -4.08, -1.38], ["Zn", -1.31, -4.08, 1.39], ["Zn", 1.36, 4.07, 1.44], ["Zn", -1.38, 4.07, -1.43]], "+2": [["S", -0.03, 0.02, -2.63], ["S", 0.03, 0.03, 2.65], ["Zn", -1.49, 1.6, 1.54], ["Zn", 1.49, 1.61, -1.53], ["Zn", 1.52, -1.59, 1.55], ["S", 0.0, -2.69, 0.0], ["Zn", -1.53, -1.6, -1.54], ["Se", 2.71, 0.02, 0.01], ["Se", -2.71, 0.02, 0.0], ["S", 0.0, 2.71, 0.0], ["Zn", 1.3, -1.36, -4.04], ["Zn", -1.31, -1.36, 4.06], ["Zn", 1.31, -4.09, -1.38], ["Zn", -1.31, -4.09, 1.39], ["Zn", -1.37, 4.06, -1.41], ["Zn", 1.36, 4.06, 1.42]], "+1": [["Zn", -1.49, 1.54, 1.53], ["Zn", -1.51, -1.52, -1.53], ["Zn", 1.49, 1.54, -1.53], ["Zn", 1.51, -1.52, 1.54], ["S", 0.0, -2.7, 0.0], ["S", -0.02, 0.02, -2.7], ["S", 0.02, 0.02, 2.71], ["S", 0.0, 2.71, 0.0], ["Se", 2.77, 0.02, 0.01], ["Se", -2.77, 0.02, 0.0], ["Zn", 1.31, -1.36, -4.05], ["Zn", -1.31, -1.36, 4.06], ["Zn", 1.35, 4.05, 1.4], ["Zn", -1.35, 4.05, -1.4], ["Zn", 1.3, -4.08, -1.38], ["Zn", -1.3, -4.08, 1.38]]}}}, "notes": {"on all the methods": ["Charges from +4 to −4 were calculated, in a supercell of 48 atoms whose images lie 9.5 Å apart. There, at one mean-value k-point, away from Γ, VASP relaxed 221 defect structures with PBEsol, and then, with r²SCAN, the best at each charge that the defect held. A relaxation stops, often at its first step in the second functional, once it is predicted to gain under 4 meV more in the first or 8 meV in the second (16 after its first step), and that gain is counted. One that runs out of steps may have up to 50 meV left. The size correction (after Kumagai and Oba) uses a static permittivity of 8.8. Of the structures in PBEsol, 144 began from random places, at charges of +4, +3, +2, +1, 0 and −1. An earlier best structure at each such charge was also relaxed further in PBEsol, towards a tolerance of 0.2 meV. Where PBEsol left other forms near the best there, the lowest few were relaxed in r²SCAN too. Last, 13 in PBEsol began from the best structure of a nearby charge. That stage found no clearly lower state that is counted. Since the first supercell's size can decide between close structures, one more of them, at a charge of +3, was relaxed in r²SCAN in a larger one too. No clearly lower state came of that.", "Only its likeliest places and some random ones were calculated, so a lower one may have been missed.", "A guest that takes a host atom's site, and leaves that atom between the others, can count as this defect too, but the search often misses such forms. The values aren't compared with those of the two as separate defects, which may cost less.", "Only the nearest neighbours are listed, so longer bonds may be left out.", "Every value leaves out spin–orbit coupling, which in r²SCAN narrows the host's gap by 0.05 eV (2%).", "The host was relaxed with its symmetry kept. On a coarser k-mesh that both codes took, VASP's gap with the supercell's PAW files differs from our DFT code's in HSE06 by −0.020 eV (−0.7%), and in DD-RSH-CAM by −0.018 eV (−0.5%).", "DD-RSH-CAM's share of exact exchange comes from the electronic permittivity in r²SCAN, and wasn't made self-consistent. Fitted to the screening in the random-phase approximation on r²SCAN's bands, its inverse range is 1.28 Å⁻¹.", "The search can still miss a lower structure. In 91 settled defects of a random sample, twelve further random starting structures at each charge that they held lowered the least energy at some Fermi level by over 0.1 eV in 11, in r²SCAN's first supercell. The median of those falls was 0.4 eV (17% of the gap), and the largest 1.9 eV. Counting unstable charges too, 27 of 424 states fell by over 0.1 eV. This record's search had one more round than was tested there, and how often that still misses a structure wasn't measured.", "To scale any error here, 0.1 eV is 3.3% of this crystal's gap in HSE06. The tests and other runs of ours that the methods' notes cite mostly used earlier builds of the programs."], "on r²SCAN": ["Aligned by the mean electrostatic potential, HSE06's valence-band top lies 0.42 eV below r²SCAN's, and its conduction-band bottom 0.22 eV above r²SCAN's, whose gap is 2.40 eV with the supercell's settings. Unless it is said below, a deep level stays put while those edges move, so its depth changes by that edge's shift.", "With r²SCAN, VASP also relaxed the states that are stable or nearly so in a larger supercell, of 96 atoms whose images lie 13.4 Å apart, and corrected them likewise. That changed their energies by −0.13 eV at +4, +0.08 eV at +3, +0.03 eV at +2, −0.01 eV at +1, +0.27 eV at 0 and +0.10 eV at −1. The results include those changes, while the structures and the relaxation that follows a capture are the first cell's. Any other charge takes the change of the nearest one that was repeated. Counting from the valence-band top, the first cell alone gave (+4/+3) at 0.10 eV; (+3/+2) at 0.47 eV; (+2/+1) at 1.75 eV; (+1/0) at 2.97 eV. A still larger cell might move (+4/+3) by up to as much again, either way.", "The level (+1/0) isn't given: a further electron may well be held like the one before it, but this method can't show how deeply. It isn't known whether the defect can turn negative.", "At a charge of +4, it has 3 S at 2.26 Å and 1 Se at 2.37 Å. At a charge of +3, with one unpaired electron and 90% of the atoms' spin on one Ti, it has 4 S at 2.61 to 2.66 Å, 2 Se at 2.64 Å and 4 Zn at 2.72 Å. At a charge of +2, with two unpaired electrons and 92% of the atoms' spin on one Ti, it has 4 S at 2.63 to 2.71 Å, 4 Zn at 2.68 Å and 2 Se at 2.71 Å. At a charge of +1, with three unpaired electrons and 84% of the atoms' spin on one Ti, it has 4 Zn at 2.63 Å, 4 S at 2.71 Å and 2 Se at 2.77 Å.", "At a charge of −2 it or the atoms near it can rearrange, but the best such structure that was found misses being stable by 0.70 eV where it comes nearest: it has 3 S at 2.49 Å, 4 Zn at 2.51 to 2.63 Å and 1 Se at 2.86 Å, and one Zn atom has moved 1.5 Å towards it.", "These energies put the crystal 8 meV per atom above its competing phases of other formulas, which is within the functional's error, so it is taken as level with them, which narrows the chemical potentials' range or fixes them. From its element at 0 K, whatever else that would form, it costs 1.35 eV less.", "At a charge of +1 the defect can capture a hole from the valence-band top, which frees 1.71 eV. The atoms then move, by 1.7 amu^½ Å in mass-weighted distance, and give 0.30 eV to phonons, so the emission peaks at 1.42 eV. Of that relaxation, 0.13 eV is the correction for the cell's size, mostly for the ions' polarisation beyond it. The motion and its forces are only those within the cell. By the forces that set off that motion, the phonons' mean energy is 31 meV, and so the Huang–Rhys factor is 9.6. That makes the band 0.22 eV wide at half its height in the cold, and 0.31 eV at 300 K. The two states' parabolas cross 1.7 eV up, which is the classical barrier to capture without light. Any error in HSE06's gap passes into these energies. Stiff modes rule the phonons' mean energy, so the Huang–Rhys factor is a lower bound. This isn't the light of a transition within Ti's own d or f shells, which wasn't calculated. In our tests of an earlier version of this method in GaN, emission peaks were 0.15 to 0.9 eV too low, or 4 to 26% of its gap.", "At a charge of −4 at least one starting structure didn't settle, or moved atoms too far out for this cell, and is left out. Where Ti has a partly filled d or f shell, its levels are less sure, since r²SCAN misplaces such a shell.", "These further numbers aren't settled. By r²SCAN's own states, at +4, +3, +2, +1, 0, −1, −2, −3 and −4, (+1/0) lies 0.21 eV inside the conduction band.", "These numbers aren't settled, and are only for information. With the Fermi level at the valence-band top, the formation energy came out at 4.30 eV or less at a charge of 0. A bound isn't a run's energy, but that of the next charge with a weakly bound carrier added.", "With the Fermi level at the valence-band top, the formation energy is 7.44 eV at a charge of −1, 15.07 eV at −3 and 19.20 eV at −4. By these runs those charges are never stable, and in a larger cell the defect may not keep them.", "With the Fermi level less than 0.28 eV above the valence-band top its energy is below zero, so it would form until it had pushed the Fermi level back.", "The size correction reaches 3.8 eV in the first supercell, so the energy at a charge of +4 and +3 is less sure. The level (+4/+3) lies inside r²SCAN's own valence band, and would leave the gap if it moved with that edge to HSE06's. The charge +3 is stable by only 0.06 eV, which is within this method's error, so it may not be stable at all. HSE06 often makes so wide a gap too narrow, by a few tenths of an eV or, in the widest, by over 2 eV, so levels may lie further from one edge or both than is given, and one just inside the true gap may be missed. The edges' error also passes into the formation energies of charged states, and of those with a shallow or localised carrier.", "The chemical potentials rest on energies at 0 K in r²SCAN, by our DFT code, of the elements, the host and any competing phases, each relaxed within its symmetry and searched for lower magnetic states in small cells. Those phases were picked from lists of known and predicted crystals by earlier calculations and learned potentials' estimates, so one may have been missed. Unmeasured cells that seem to be only the host with a little of the guest weren't counted."], "on HSE06": ["Our DFT code then relaxed the perfect cell and ten of the defect's structures in HSE06, on the same lattice. The perfect cell's atoms hardly moved. The valence-band top and the gap of 3.03 eV are HSE06's by our DFT code for the crystal's own cell, whose atoms were relaxed likewise, but on a k-mesh and with its symmetry kept. That hardly changed the gap.", "At each structure's end our DFT code searched for a lower electronic state, with the net spin free. The atoms were held in that search, so it can miss a state that is lower only once they have moved. For the states that count it found none more than 0.03 eV lower.", "With r²SCAN, VASP also relaxed the states that are stable or nearly so in a larger supercell, of 96 atoms whose images lie 13.4 Å apart, and corrected them likewise. That changed their energies by −0.13 eV at +4, +0.08 eV at +3, +0.03 eV at +2, −0.01 eV at +1, +0.27 eV at 0 and +0.10 eV at −1. HSE06 wasn't run in that cell, and its energies at those charges are given the same changes. A still larger cell might move a level by up to as much again, either way. Any other charge takes the change of the nearest one that was repeated.", "As the Fermi level rises through the gap, the defect's charge goes from +3 to +2, then +1, then 0. (+3/+2) lies 0.29 eV above the valence-band top and 2.74 eV below the conduction-band bottom. (+2/+1) lies 1.89 eV above the valence-band top and 1.15 eV below the conduction-band bottom. (+1/0) isn't settled: at a charge of 0, a further electron may well be held like the one before it, but this method can't show by how much. It isn't known whether the defect can turn negative.", "Counting from the valence-band top, the study from r²SCAN's energies, in the same gap, has (+4/+3) at 0.30 eV; (+3/+2) at 0.42 eV; (+2/+1) at 1.71 eV; (+1/0) not settled.", "At a charge of +3, with one unpaired electron and 83% of the atoms' spin on one Ti, it has 4 S at 2.59 to 2.62 Å, 2 Se at 2.63 Å and 4 Zn at 2.74 Å. At a charge of +2, with two unpaired electrons and 78% of the atoms' spin on one Ti, it has 4 S at 2.62 to 2.67 Å, 4 Zn at 2.68 to 2.73 Å and 2 Se at 2.68 to 2.72 Å. At a charge of +1, with three unpaired electrons and 68% of the atoms' spin on one Ti, it has 4 Zn at 2.64 Å, 4 S at 2.68 Å and 2 Se at 2.75 Å.", "At a charge of +4 it can rearrange, but the best such structure that was found misses being stable by 0.01 eV where it comes nearest: it has 3 S at 2.25 Å and 1 Se at 2.37 Å.", "The defect's own relaxation in HSE06 gained 0.01 eV at +4, 0.02 eV at +3, 0.03 eV at +2, 0.01 eV at +1, 0.03 eV at 0, 0.02 eV at −1, 0.02 eV at −2, 0.03 eV at −3 and 0.04 eV at −4.", "At a charge of +1 the defect can capture a hole from the valence-band top, which frees 1.89 eV. The atoms then move, by 1.6 amu^½ Å in mass-weighted distance, and give 0.28 eV to phonons, so the emission peaks at 1.61 eV. Of that relaxation, 0.13 eV is the correction for the cell's size, mostly for the ions' polarisation beyond it. The motion and its forces are only those within the cell. By the forces that set off that motion, the phonons' mean energy is 32 meV, and so the Huang–Rhys factor is 8.8. That makes the band 0.22 eV wide at half its height in the cold, and 0.30 eV at 300 K. The two states' parabolas cross 2.3 eV up, which is the classical barrier to capture without light. Any error in HSE06's gap passes into these energies. Stiff modes rule the phonons' mean energy, so the Huang–Rhys factor is a lower bound. This isn't the light of a transition within Ti's own d or f shells, which wasn't calculated. This hybrid's light, as it's calculated here, wasn't checked against measurement.", "At a charge of −4 at least one starting structure didn't settle, or moved atoms too far out for this cell, and is left out. Where Ti has a partly filled d or f shell, its levels are less sure, since its starting structures and spins come from semilocal functionals, and a hybrid too can misplace such a shell. That near the valence-band top, and at so high a charge, (+3/+2) may not lie in the gap at all, given the error of the correction for the cell's size.", "These further numbers aren't settled. By HSE06's own states, at +4, +3, +2, +1, 0, −1, −2, −3 and −4, (+1/0) lies 0.44 eV inside the conduction band.", "HSE06 often makes so wide a gap too narrow, by a few tenths of an eV or, in the widest, by over 2 eV, so levels may lie further from one edge or both than is given, and one just inside the true gap may be missed."], "on DD-RSH-CAM": ["Our DFT code then relaxed the perfect cell and twelve of the defect's structures in DD-RSH-CAM, on the same lattice. The perfect cell's atoms hardly moved. The valence-band top and the gap of 3.71 eV are DD-RSH-CAM's by our DFT code for the crystal's own cell, whose atoms were relaxed likewise, but on a k-mesh and with its symmetry kept. That widened the gap by 0.01 eV. DD-RSH-CAM's share of exact exchange falls from 100% at short range to 18% at long range, which is the inverse of the crystal's electronic permittivity, and is half way between at 0.4 Å.", "At each structure's end our DFT code searched for a lower electronic state, with the net spin free. The atoms were held in that search, so it can miss a state that is lower only once they have moved. For the states that count it found none more than 0.03 eV lower.", "With r²SCAN, VASP also relaxed the states that are stable or nearly so in a larger supercell, of 96 atoms whose images lie 13.4 Å apart, and corrected them likewise. That changed their energies by −0.13 eV at +4, +0.08 eV at +3, +0.03 eV at +2, −0.01 eV at +1, +0.27 eV at 0 and +0.10 eV at −1. DD-RSH-CAM wasn't run in that cell, and its energies at those charges are given the same changes. A still larger cell might move a level by up to as much again, either way. Any other charge takes the change of the nearest one that was repeated.", "As the Fermi level rises through the gap, the defect's charge goes from +3 to +2, then +1, then 0. (+3/+2) lies 0.56 eV above the valence-band top and 3.14 eV below the conduction-band bottom. (+2/+1) lies 2.50 eV above the valence-band top and 1.21 eV below the conduction-band bottom. (+1/0) isn't settled: at a charge of 0, a further electron may well be held like the one before it, but this method can't show by how much. It isn't known whether the defect can turn negative.", "Counting from the valence-band top, the study from r²SCAN's energies, in HSE06's gap of 3.0 eV, has (+4/+3) at 0.30 eV; (+3/+2) at 0.42 eV; (+2/+1) at 1.71 eV; (+1/0) not settled. That puts (+4/+3) 2.73 eV, (+3/+2) 2.61 eV and (+2/+1) 1.32 eV below HSE06's conduction-band bottom.", "At a charge of +3, with one unpaired electron and 85% of the atoms' spin on one Ti, it has 4 S at 2.57 to 2.60 Å, 2 Se at 2.62 Å and 4 Zn at 2.76 Å. At a charge of +2, with two unpaired electrons and 81% of the atoms' spin on one Ti, it has 4 S at 2.62 to 2.65 Å, 4 Zn at 2.69 to 2.75 Å and 2 Se at 2.69 to 2.72 Å. At a charge of +1, with three unpaired electrons and 70% of the atoms' spin on one Ti, it has 4 Zn at 2.64 Å, 4 S at 2.67 Å and 2 Se at 2.74 Å.", "At a charge of +4 it can rearrange, but the best such structure that was found misses being stable by 0.17 eV where it comes nearest: it has 3 S at 2.24 Å and 1 Se at 2.35 Å.", "The defect's own relaxation in DD-RSH-CAM gained 0.03 eV at +4, 0.06 eV at +3, 0.06 eV at +2, 0.03 eV at +1, 0.07 eV at 0, 0.06 eV at −1, 0.05 eV at −2, 0.12 eV at −3 and 0.14 eV at −4.", "At a charge of +1 the defect can capture a hole from the valence-band top, which frees 2.50 eV. The atoms then move, by 1.7 amu^½ Å in mass-weighted distance, and give 0.30 eV to phonons, so the emission peaks at 2.20 eV. Of that relaxation, 0.13 eV is the correction for the cell's size, mostly for the ions' polarisation beyond it. The motion and its forces are only those within the cell. By the forces that set off that motion, the phonons' mean energy is 32 meV, and so the Huang–Rhys factor is 9.2. That makes the band 0.23 eV wide at half its height in the cold, and 0.31 eV at 300 K. The two states' parabolas cross 4.1 eV up, which is the classical barrier to capture without light. Any error in DD-RSH-CAM's gap passes into these energies. Stiff modes rule the phonons' mean energy, so the Huang–Rhys factor is a lower bound. This isn't the light of a transition within Ti's own d or f shells, which wasn't calculated. This hybrid's light, as it's calculated here, wasn't checked against measurement.", "At a charge of −4 at least one starting structure didn't settle, or moved atoms too far out for this cell, and is left out. Where Ti has a partly filled d or f shell, its levels are less sure, since its starting structures and spins come from semilocal functionals, and a hybrid too can misplace such a shell.", "These further numbers aren't settled. By DD-RSH-CAM's own states, at +4, +3, +2, +1, 0, −1, −2, −3 and −4, (+1/0) lies 0.33 eV inside the conduction band."]}, "run_times": ["HSE06 single point, with a search for lower states, in our DFT code, 2 runs (48 to 49 atoms): 123 to 482 s each on 8 vCPUs (AMD EPYC).", "HSE06 relaxation, with a search for lower states, in our DFT code, 11 runs (48 to 49 atoms): 52 to 1,434 s each on 8 vCPUs (AMD EPYC, Intel Xeon).", "HSE06 band edges of the host in our DFT code, 2 runs (8 atoms): 10 s each on 16 vCPUs (Intel Xeon).", "HSE06 relaxation of the host's own cell in our DFT code (8 atoms): 12 s on 8 vCPUs (AMD EPYC).", "DD-RSH-CAM single point, with a search for lower states, in our DFT code, 2 runs (48 to 49 atoms): 678 to 3,193 s each on 8 vCPUs (Intel Xeon).", "DD-RSH-CAM relaxation, with a search for lower states, in our DFT code, 13 runs (48 to 49 atoms): 73 to 1,920 s each on 8 vCPUs (AMD EPYC, Intel Xeon).", "DD-RSH-CAM band edges of the host in our DFT code, 2 runs (8 atoms): 15 to 16 s each on 16 vCPUs (AMD EPYC, Intel Xeon).", "DD-RSH-CAM relaxation of the host's own cell in our DFT code (8 atoms): 11 s on 8 vCPUs (AMD EPYC).", "HSE06 single point of a reference in our DFT code (2 atoms): 21 s on 8 vCPUs (AMD EPYC).", "r²SCAN single point, with a search for lower states, in our DFT code, 5 runs (48 to 49 atoms): 29 to 321 s each on 8 vCPUs (AMD EPYC, Intel Xeon).", "r²SCAN single point of a reference in our DFT code (2 atoms): 6 s on 8 vCPUs (AMD EPYC).", "G₀W₀ of the host in our DFT code (8 atoms): 8 s on 16 vCPUs (AMD EPYC).", "G₀W₀ of a doped supercell in our DFT code (49 atoms): 76 s on 16 vCPUs (Intel Xeon)."]}